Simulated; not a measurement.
{"molecule": "Si(NsBu2)", "what": "The cross section and rate for the ionisation of (di-sec-butylamido)silicon by electrons, with its polarisability, in the gas", "formula": "C8H18NSi", "ligands": {"NsBu2": "di-sec-butylamido"}, "about": "Each species is calculated as one molecule in vacuum, in its lowest form found. Molecules are chosen to fill series, and some have never been made.", "series": ["The ions of SiX, in the gas", "The ions of SiHₙ(NsBu2), in the gas"], "method": {"structure": "The lowest form found of the neutral, a doublet, from starts that the learned potential OrbMol-v2 proposed. It was relaxed in ωB97X-D3(BJ), in PySCF.", "cross_section": "The binary-encounter-Bethe (BEB) model of Kim and Rudd (Phys. Rev. A 50, 3954), a formula with no fitted constant, on the binding and kinetic energies of Hartree–Fock orbitals from PySCF 2.15.1. Those are in def2-TZVP. The level with the largest share (96%) of the orbital that ωB97X-D3(BJ)'s ion lacks is moved to ωB97M-V's vertical ionisation energy, as is any that lies above that, and the others keep Hartree–Fock's energies, which are often too deep. The rates depend strongly on those levels, so they're rougher than the peak. It's the total over all the ions that a collision gives, but leaves out excitation followed by autoionisation. Orbitals of like energies are listed together. Atoms beyond Ne have that basis uncontracted, and SBKJC core potentials, after Huo and Kim (Chem. Phys. Lett. 319, 576). Ionisation from those cores is left out.", "on_G₀W₀'s_levels": "The same sum, on ωB97X-D3(BJ)'s orbitals in that basis, with their binding energies from PySCF's G₀W₀ (density-fitted, by analytic continuation), and with no level moved. Each estimates a band of the photoelectron spectrum, without spin–orbit coupling, though beyond about 20 eV a real band often breaks up into satellites. Levels that DFT puts deeper than 40 eV only keep DFT's energies, and are marked so. A level's make-up is Löwdin's, in the free atoms' orbitals. Each spin has levels of its own, which only roughly stand for the ion's multiplets.", "dipole_and_polarisability": "ωB97M-V without its VV10 term, in PySCF, with all electrons in x2c-TZVPPall and diffuse functions. The polarisability is the electronic part alone, from the dipole in small static fields."}, "checks_against_measurements": ["On 13 measured peak cross sections of main-group molecules (etchants, CO2 and halides of Si, Ga, Ge and Sn), BEB on Hartree–Fock's levels is off by a mean of 1.54 Å² (20.6%), and it misses the limits that were set beforehand (20% in values, 50% in their differences, and 85% of those with the right sign). Its mean signed error is -9.8%, and its largest is 3.71 Å². Its differences between related molecules are 38% off, and 10 of the 11 that are clearly not zero have the right sign. On those 13, BEB on G₀W₀'s levels is off by 22.7%, and misses the limits too. On 7 more (alcohols, oxides of nitrogen and C2H2), which are too few to judge, the two are off by 12.5% and 20.6%, or 16.1% and 19.5% with a rough value for SiMe4.", "The rates, and the cross sections away from the peak, aren't checked.", "On 240 measured photoelectron bands up to 20 eV, of 50 small closed-shell molecules with no metal (matched in order), G₀W₀ is off by a mean of 0.24 eV (1.6%) and at most 1.0 eV, which passes the limit of 3% that was set beforehand. On 58 measured first bands of closed shells, many with heavy atoms, G₀W₀ is off by a mean of 0.15 eV (1.3%) and at most 0.5 eV, which passes the limit of 3% that was set beforehand. Radicals' aren't checked.", "On 16 measured polarisabilities (of hydrides, halides, three metallocenes and OsO4), ωB97M-V is off by a mean of 0.31 Å³ (3.6%), which passes the limit of 6% that was set beforehand, as do its trends. It had no case like this one, so this counts as unchecked."], "vertical_ionisation_energy_eV": {"ωB97M-V": 5.9, "PBE0-D3(BJ)": 6.16, "r²SCAN-D4": 6.19, "B2GP-PLYP-D3(BJ)": 5.98}, "Hartree–Fock_orbitals_[binding_eV,kinetic_eV,electrons]": [[6.9, 14.6, 1, "moved to the ionisation energy"], [9.7, 18.1, 1], [10.0, 40.6, 2], [10.7, 25.3, 1], [12.4, 35.8, 2], [12.7, 35.3, 2], [13.0, 30.3, 3], [13.2, 30.5, 2], [13.4, 32.0, 3], [14.0, 30.5, 3], [14.1, 30.4, 1], [14.7, 28.0, 4], [15.1, 28.1, 2], [15.7, 27.6, 4], [16.3, 27.4, 4], [17.3, 27.5, 3], [17.5, 28.9, 1], [18.0, 26.5, 2], [21.2, 34.6, 3], [21.6, 32.5, 1], [23.6, 35.3, 3], [23.9, 33.9, 1], [26.2, 37.3, 2], [26.9, 35.2, 2], [27.9, 38.4, 2], [29.4, 35.6, 2], [33.0, 43.5, 2], [305.6, 435.9, 16], [423.1, 601.9, 2]], "BEB_cross_section_Å²": {"8 eV": 0.788, "10 eV": 1.44, "12 eV": 2.39, "15 eV": 4.64, "20 eV": 10.3, "30 eV": 18.7, "50 eV": 25.4, "70 eV": 26.7, "100 eV": 25.8, "200 eV": 20.1, "500 eV": 11.7, "1000 eV": 7.05}, "its_peak": {"eV": 71, "Å²": 26.7}, "BEB_rate_coefficient_for_Maxwellian_electrons_m³_per_s": {"kT = 2 eV": {"value": 2e-15, "with_the_methods'_highest_and_lowest_ionisation_energies": [1.7e-15, 2e-15]}, "kT = 3 eV": {"value": 9.2e-15, "with_the_methods'_highest_and_lowest_ionisation_energies": [8.2e-15, 9.2e-15]}, "kT = 5 eV": {"value": 4.3e-14, "with_the_methods'_highest_and_lowest_ionisation_energies": [4.1e-14, 4.3e-14]}, "kT = 10 eV": {"value": 2e-13, "with_the_methods'_highest_and_lowest_ionisation_energies": [1.9e-13, 2e-13]}}, "on_G₀W₀'s_levels": {"G₀W₀_levels_[binding_eV,kinetic_eV,electrons,make-up]": [[6.3, 15.0, 1, "93% Si 3p"], [9.1, 40.7, 2, "57% N 2p"], [9.5, 22.6, 1, "43% Si 3s, 28% Si 3p"], [10.2, 26.9, 1, "33% Si 3s, 24% Si 3p"], [11.6, 36.2, 2, "63% C 2p, 29% H 1s"], [11.9, 35.9, 2, "76% C 2p, 22% H 1s"], [12.2, 31.0, 4, "51% C 2p, 41% H 1s"], [12.5, 29.9, 1, "53% C 2p, 38% H 1s"], [12.5, 32.7, 3, "62% C 2p, 28% H 1s"], [13.1, 31.2, 4, "55% C 2p, 34% H 1s"], [13.8, 28.5, 4, "62% C 2p, 32% H 1s"], [14.1, 29.2, 2, "66% C 2p, 29% H 1s"], [14.6, 28.0, 4, "64% C 2p, 25% H 1s"], [15.1, 27.9, 4, "60% C 2p, 24% H 1s"], [15.7, 27.7, 2, "56% C 2p"], [16.0, 28.8, 2, "61% C 2p"], [16.5, 27.1, 2, "60% C 2p, 21% H 1s"], [19.0, 34.7, 4, "28% C 2p, 26% H 1s"], [21.0, 35.7, 4, "38% C 2s, 30% H 1s"], [22.9, 38.3, 2, "47% C 2s, 27% H 1s"], [23.6, 36.0, 2, "53% C 2s, 27% H 1s"], [24.2, 39.4, 2, "50% C 2s, 22% H 1s"], [25.4, 36.4, 2, "62% C 2s, 20% H 1s"], [27.9, 44.0, 2, "37% N 2s, 32% C 2s"], [279.7, 435.5, 16, "99% C 1s", "DFT's"], [392.1, 601.4, 2, "100% N 1s", "DFT's"]], "BEB_cross_section_Å²": {"8 eV": 0.523, "10 eV": 1.25, "12 eV": 2.32, "15 eV": 5.46, "20 eV": 12.2, "30 eV": 21.6, "50 eV": 28.8, "70 eV": 29.9, "100 eV": 28.6, "200 eV": 22.2, "500 eV": 12.8, "1000 eV": 7.69}, "its_peak": {"eV": 69, "Å²": 29.9}, "BEB_rate_coefficient_for_Maxwellian_electrons_m³_per_s": {"kT = 2 eV": 1.7e-15, "kT = 3 eV": 9.3e-15, "kT = 5 eV": 4.8e-14, "kT = 10 eV": 2.2e-13}, "agreement": "Its first level, at 6.33 eV, is 7% above ωB97M-V's vertical ionisation energy. Its peak is 12% above that on Hartree–Fock's levels, and its rate at kT = 3 eV is 2% above theirs."}, "in_ωB97M-V": {"dipole_moment_D": 2.3, "mean_polarisability_Å³": 21.1}, "atoms_in_ωB97X-D3(BJ)_Å": "Si 0.000 0.000 0.000; C -2.010 -1.012 -3.211; C -2.639 -0.353 -1.987; C -2.445 -1.149 -0.691; C -3.196 -0.515 0.480; N -1.003 -1.328 -0.385; C -0.572 -2.741 -0.409; C 0.932 -2.888 -0.612; C -1.072 -3.496 0.838; C -0.496 -3.001 2.163; H -2.447 -2.007 -3.397; H -0.924 -1.140 -3.078; H -2.167 -0.404 -4.116; H -3.722 -0.215 -2.150; H -2.214 0.656 -1.837; H -2.863 -2.157 -0.857; H -4.276 -0.459 0.267; H -2.828 0.507 0.663; H -3.052 -1.101 1.400; H -1.063 -3.203 -1.285; H 1.250 -2.391 -1.541; H 1.509 -2.444 0.213; H 1.193 -3.956 -0.681; H -2.173 -3.432 0.871; H -0.836 -4.566 0.704; H -0.945 -3.543 3.009; H -0.699 -1.928 2.310; H 0.594 -3.145 2.218", "run_times": ["ωB97X-D3(BJ) relaxations of a neutral species, with its vibrations, and its single points in four functionals and with spin–orbit coupling, and its ions at that structure, its Hartree–Fock orbitals and its dipole in small fields, in PySCF (28 atoms): 2,881 s on 16 vCPUs (AMD EPYC).", "ωB97X-D3(BJ) single points of a neutral and its cation, with the neutral's Hartree–Fock orbitals and G0W0 levels, in PySCF (28 atoms): 301 s on 16 vCPUs (AMD EPYC)."]}